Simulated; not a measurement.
{"formula": "SrMgCu4", "space_group": "F-43m", "property": "orbital make-up of the electronic states", "method": {"name": "r²SCAN, with Löwdin's projections of the states", "program": "our DFT code", "known_error": "In our tests on 61 crystals, our DFT code and VASP agreed within 0.05 eV on a centre and 1 point on a share nine times in ten, but another choice of orbitals often changes a share by 10 to 60% of itself, and typically moves a centre by 0.1 eV, or by 0.3 for an early metal's d and 0.7 for a metal's p."}, "notes": ["Our DFT code projects the states on free atoms' orbitals, made orthogonal by Löwdin's method, and our own script averages over energy, so counts and shares are approximate.", "A shell's centre is the mean energy of the middle 80% of its filled states, over all its element's atoms, and its marks are the means around their 10% and 90% points. Its count includes its share of the bonds, so a formally empty shell has one too.", "Energies are from the Fermi level, and states are counted down to −12 eV. A shell may have gaps between its marks, so its centre is a mean and needn't be a level. Weight in a distant band can pull a mark far out, and the centre too.", "Densities of states are of both spins, and are converged to about 5%, except beside narrow peaks and in dips. Those at the Fermi level are averaged over about 0.1 eV, so beside a steep edge they take in its tail.", "The empty d shell of Sr is projected on for the shares, and not for the counts.", "The d shell of Sr is wide enough to take in part of the neighbours' states, so its weight at the Fermi level can be too high."], "caution": "Some of these results are doubtful; see the notes after them.", "values": {"filled_shells": {"Cu 3d": {"electrons_per_atom": 9.8, "centre_eV": -2.94, "lower_mark_eV": -3.8, "upper_mark_eV": -2.1}}, "states_at_the_fermi_level_per_eV_per_atom": 0.68, "mean_states_per_eV_per_atom_in_ranges_from_the_fermi_level": {"−1.5 to 0 eV": 0.37, "−0.3 to 0 eV": 0.63, "0 to 0.3 eV": 0.42, "0 to 1.5 eV": 0.29}, "shares_at_the_fermi_level_percent": {"Sr 4d": 34, "Cu 3d": 20, "the rest": 46}, "states_at_the_fermi_level_per_eV_per_atom_of_its_element": {"Sr 4d": 1.37, "Cu 3d": 0.2}}, "structure": {"cell": {"a": 7.349}, "sites": [["Sr", "4a", 0, 0, 0], ["Mg", "4c", 0.25, 0.25, 0.25], ["Cu", "16e", 0.6228, 0.6228, 0.6228]], "relaxed_in": "r²SCAN", "starting_structure": "a calculated one from the Alexandria database"}, "ground_state": {"method": "r²SCAN", "program": "our DFT code", "energy_above_hull_meV_per_atom": 89, "magnetic_order": "none"}, "notes_on_the_results": {"notes": ["Within 1.5 eV of the Fermi level the density of states, per eV and atom and averaged over about 0.1 eV, is highest (0.72) at −0.05 eV. It stays above half of that from −0.33 to +0.18 eV. Within 1.5 eV of the Fermi level it is lowest (0.12) at +1.00 eV.", "The rest of the states lies in shells that aren't named, such as most elements' outer s, or in no orbital, as between the atoms. At the Fermi level it is so large that the named shells are a poor description. Most metals' empty p shells aren't projected on, so their neighbours' counts and shares take in part of that weight."]}, "run_times": {"this_property": ["Our DFT code, r²SCAN single point with density of states, 2 runs (6 atoms, 9×9×9 k-mesh, 16×16×16 k-mesh for the density of states): 38 to 54 s each on 4 vCPUs (Intel Xeon).", "Of these, the runs added for the analysis of the shells (methods run: r²SCAN) used 3.6 vCPU-minutes.", "Of these, the runs added for the analysis of the Fermi level (methods run: r²SCAN) used 2.5 vCPU-minutes.", "A calculation may also rest on runs that weren't added for it."]}}